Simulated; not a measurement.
{"material": "monolayer MoSSe (Se side down) on Co(0001)", "family": "contacts to monolayer semiconductors", "design": {"channel": "Se-down-MoSSe", "contact": "Co", "face": null}, "system": "monolayer MoSSe (Se side down) on Co(0001)", "channel": "MoSSe (Se side down)", "contact": "Co", "contact_structure": "hcp", "contact_face": "(0001)", "method": "One unstrained sheet on a slab of the contact, relaxed in r²SCAN+rVV10 by our DFT code, with 0.1 eV of Gaussian smearing, from a structure that the learned potential PET-MAD had chosen and relaxed. The free sheet's HSE06 band edges, with spin–orbit shifts from r²SCAN in VASP, are placed by the electrostatic potential at the sheet's innermost atoms. The values are the cells' weighted mean.", "check_against_measurements": {"summary": "Against published spectra of 18 monolayers on clean conductors (such as those of Bruix et al.), hole barriers were 0.20 eV off (root mean square, and 0.64 at worst), and the change from one channel to another 0.13 eV off, while three monolayer transistors' electron barriers (Xing et al. and Liu et al.) were 0.16 to 0.63 eV under the calculated ones. The change from one contact to another is much less sure: in those spectra it was 0.23 eV off, no better than predicting no change (0.20), and in devices, mostly of thicker flakes that were calculated as one sheet, it was 0.34 eV off against 0.42, a gain that rests on one laboratory's series, with only 5 of 14 large calculated changes measured at half their size or more. One more measured contact gave no result, as its relaxation didn't settle. A later comparison, with one spectrum each of MoSSe, WSSe, PtTe₂, phosphorene, arsenene and PbI₂ (such as that of Sakano et al.), was worse: their hole barriers were 0.38 eV off (0.73 for phosphorene), and a change of channel 0.41 eV, against 0.73 for predicting none. Beyond those, only the dichalcogenides of Mo and W, PtSe₂, InSe and GaSe were compared. The other properties, the metallic compounds and most of the other contacts weren't.", "properties": {"electron barrier": {"bar": "missed, with an error of 0.23 eV in a change of contact in spectra, against 0.20 for predicting no change, though it met the bar in devices and, over all the spectra, for a change of channel", "least_change_taken_as_resolved": "0.45 eV"}, "hole barrier": {"bar": "missed, with an error of 0.23 eV in a change of contact in spectra, against 0.20 for predicting no change, though it met the bar in devices and, over all the spectra, for a change of channel", "least_change_taken_as_resolved": "0.45 eV"}}, "failed": {"a barrier's change between two contacts, against spectra": "an error in a change of 0.23 eV, against a bar of 0.40 and 0.20 for predicting no change, though it beat that against devices"}}, "limits": "This is an ideal, clean and static contact to an undoped sheet, unlike a metal that is evaporated straight onto one. The free sheet's edges are moved rigidly, which leaves out the contact's screening of the gap and the mixing of their states. Barriers read from transistors can be far lower. Only pure Fe, Co and Ni have spin, and no charge density wave is looked for, though a contact's free top layer can relax into one. The sheet can shift one thin slab's work function by up to about 0.3 eV.", "notes": ["its edges are moved with the potential at its middle, so once carriers enter a band that lies on one side, the barriers can be off by about 0.3 eV"], "caution": "Some of these results are doubtful; see the notes after them.", "definitions": "The electron barrier is the sheet's conduction edge less the Fermi level, and the hole barrier the Fermi level less its valence edge. The spacing is between the two facing planes of atoms. The work of separation parts the two without letting either relax.", "free_sheet": {"structure": "Janus 2H", "lattice_A": [3.237, 3.237], "ionisation_energy_eV": 5.588, "electron_affinity_eV": 3.641}, "values": {"electron_barrier_eV": 0.813, "hole_barrier_eV": 1.134, "work_function_of_slab_underside_eV": 5.131, "vacuum_level_change_on_adding_sheet_eV": 0.015, "rigid_work_of_separation_J_per_m2": 1.11, "spacing_between_outer_planes_A": 2.403}, "cells": [{"contact_thickness": "5 planes", "contact_strains": [-0.0069, -0.0069], "area_A2": 36.29, "weight": 0.5, "values": {"electron_barrier_eV": 0.821, "hole_barrier_eV": 1.126, "work_function_of_slab_underside_eV": 5.124, "vacuum_level_change_on_adding_sheet_eV": 0.03, "rigid_work_of_separation_J_per_m2": 1.1, "spacing_between_outer_planes_A": 2.403}, "largest_force_eV_per_A": 0.015, "structure_from_learned_potential": {"cell_A": [[6.473, 0.0, 0.0], [-3.237, 5.606, 0.0], [0.0, 0.0, 27.153]], "symbols": ["Mo", "S", "Se", "Mo", "S", "Se", "Mo", "S", "Se", "Mo", "S", "Se", "Co", "Co", "Co", "Co", "Co", "Co", "Co", "Co", "Co", "Co", "Co", "Co", "Co", "Co", "Co", "Co", "Co", "Co", "Co", "Co", "Co", "Co", "Co", "Co", "Co", "Co", "Co", "Co", "Co", "Co", "Co", "Co", "Co", "Co", "Co"], "positions_A": [[2.792, 5.104, 18.615], [2.771, 6.935, 20.154], [2.774, 6.936, 16.738], [1.176, 7.836, 18.614], [1.147, 9.712, 20.147], [1.183, 9.719, 16.939], [6.006, 5.067, 18.66], [5.99, 6.953, 20.146], [5.978, 6.92, 16.942], [4.35, 7.865, 18.614], [4.415, 9.744, 20.144], [4.393, 9.774, 16.944], [0.003, 0.014, 14.689], [2.336, 0.818, 14.723], [0.448, 2.395, 14.691], [-1.413, 4.014, 14.723], [4.638, 1.591, 14.689], [2.776, 3.202, 14.67], [0.93, 4.775, 14.724], [-0.462, 1.335, 12.8], [1.85, 2.136, 12.8], [0.0, 3.737, 12.8], [-1.85, 5.339, 12.8], [4.161, 2.936, 12.8], [2.312, 4.538, 12.8], [3.699, 0.534, 12.8], [0.0, 0.0, 10.846], [2.312, 0.801, 10.846], [0.462, 2.403, 10.846], [-1.387, 4.004, 10.846], [4.624, 1.602, 10.846], [2.774, 3.204, 10.846], [0.925, 4.805, 10.846], [-0.462, 1.335, 8.894], [1.85, 2.136, 8.894], [0.0, 3.737, 8.894], [-1.85, 5.339, 8.894], [4.161, 2.936, 8.894], [2.312, 4.538, 8.894], [3.699, 0.534, 8.894], [0.0, 0.0, 7.0], [2.312, 0.801, 7.0], [0.462, 2.403, 7.0], [-1.387, 4.004, 7.0], [4.624, 1.602, 7.0], [2.774, 3.204, 7.0], [0.925, 4.805, 7.0]]}, "structure_after_dft": {"cell_A": [[6.473, 0.0, 0.0], [-3.237, 5.606, 0.0], [0.0, 0.0, 27.153]], "symbols": ["Mo", "S", "Se", "Mo", "S", "Se", "Mo", "S", "Se", "Mo", "S", "Se", "Co", "Co", "Co", "Co", "Co", "Co", "Co", "Co", "Co", "Co", "Co", "Co", "Co", "Co", "Co", "Co", "Co", "Co", "Co", "Co", "Co", "Co", "Co", "Co", "Co", "Co", "Co", "Co", "Co", "Co", "Co", "Co", "Co", "Co", "Co"], "positions_A": [[2.791, 5.074, 18.868], [2.776, 6.94, 20.384], [2.776, 6.94, 17.133], [1.153, 7.859, 18.868], [1.152, 9.725, 20.399], [1.194, 9.728, 17.171], [6.013, 5.072, 18.908], [6.0, 6.954, 20.4], [5.982, 6.916, 17.171], [4.384, 7.886, 18.868], [4.413, 9.747, 20.4], [4.389, 9.782, 17.171], [0.017, 0.029, 14.73], [2.348, 0.837, 14.806], [0.429, 2.403, 14.73], [-1.437, 4.017, 14.806], [4.64, 1.573, 14.73], [2.774, 3.203, 14.702], [0.939, 4.756, 14.806], [-0.462, 1.335, 12.802], [1.85, 2.136, 12.802], [0.0, 3.737, 12.802], [-1.85, 5.339, 12.802], [4.161, 2.936, 12.802], [2.312, 4.538, 12.802], [3.699, 0.534, 12.802], [0.0, 0.0, 10.771], [2.312, 0.801, 10.771], [0.462, 2.403, 10.771], [-1.387, 4.004, 10.771], [4.624, 1.602, 10.771], [2.774, 3.204, 10.771], [0.925, 4.805, 10.771], [-0.462, 1.335, 8.733], [1.85, 2.136, 8.733], [0.0, 3.737, 8.733], [-1.85, 5.339, 8.733], [4.161, 2.936, 8.733], [2.312, 4.538, 8.733], [3.699, 0.534, 8.733], [0.0, 0.0, 6.786], [2.312, 0.801, 6.786], [0.462, 2.403, 6.786], [-1.387, 4.004, 6.786], [4.624, 1.602, 6.786], [2.774, 3.204, 6.786], [0.925, 4.805, 6.786]]}}, {"contact_thickness": "6 planes", "contact_strains": [-0.0069, -0.0069], "area_A2": 36.29, "weight": 0.5, "values": {"electron_barrier_eV": 0.805, "hole_barrier_eV": 1.142, "work_function_of_slab_underside_eV": 5.138, "vacuum_level_change_on_adding_sheet_eV": -0.0, "rigid_work_of_separation_J_per_m2": 1.12, "spacing_between_outer_planes_A": 2.403}, "largest_force_eV_per_A": 0.02, "structure_from_learned_potential": {"cell_A": [[6.473, 0.0, 0.0], [-3.237, 5.606, 0.0], [0.0, 0.0, 29.099]], "symbols": ["Mo", "S", "Se", "Mo", "S", "Se", "Mo", "S", "Se", "Mo", "S", "Se", "Co", "Co", "Co", "Co", "Co", "Co", "Co", "Co", "Co", "Co", "Co", "Co", "Co", "Co", "Co", "Co", "Co", "Co", "Co", "Co", "Co", "Co", "Co", "Co", "Co", "Co", "Co", "Co", "Co", "Co", "Co", "Co", "Co", "Co", "Co", "Co", "Co", "Co", "Co", "Co", "Co", "Co"], "positions_A": [[2.558, 3.831, 20.56], [2.527, 5.707, 22.092], [2.564, 5.714, 18.883], [0.937, 6.706, 20.56], [0.916, 8.536, 22.099], [0.919, 8.537, 18.683], [5.73, 3.86, 20.56], [5.796, 5.739, 22.09], [5.774, 5.77, 18.89], [4.15, 6.668, 20.606], [4.134, 8.555, 22.092], [4.122, 8.521, 18.889], [-0.026, 0.011, 16.668], [2.317, 0.77, 16.67], [0.486, 2.42, 16.669], [-1.402, 3.997, 16.635], [4.626, 1.616, 16.635], [2.788, 3.193, 16.634], [0.926, 4.804, 16.616], [-0.462, 1.335, 14.745], [1.85, 2.136, 14.745], [0.0, 3.737, 14.745], [-1.85, 5.339, 14.745], [4.161, 2.936, 14.745], [2.312, 4.538, 14.745], [3.699, 0.534, 14.745], [0.0, 0.0, 12.791], [2.312, 0.801, 12.791], [0.462, 2.403, 12.791], [-1.387, 4.004, 12.791], [4.624, 1.602, 12.791], [2.774, 3.204, 12.791], [0.925, 4.805, 12.791], [-0.462, 1.335, 10.847], [1.85, 2.136, 10.847], [0.0, 3.737, 10.847], [-1.85, 5.339, 10.847], [4.161, 2.936, 10.847], [2.312, 4.538, 10.847], [3.699, 0.534, 10.847], [0.0, 0.0, 8.894], [2.312, 0.801, 8.894], [0.462, 2.403, 8.894], [-1.387, 4.004, 8.894], [4.624, 1.602, 8.894], [2.774, 3.204, 8.894], [0.925, 4.805, 8.894], [-0.462, 1.335, 7.0], [1.85, 2.136, 7.0], [0.0, 3.737, 7.0], [-1.85, 5.339, 7.0], [4.161, 2.936, 7.0], [2.312, 4.538, 7.0], [3.699, 0.534, 7.0]]}, "structure_after_dft": {"cell_A": [[6.473, 0.0, 0.0], [-3.237, 5.606, 0.0], [0.0, 0.0, 29.099]], "symbols": ["Mo", "S", "Se", "Mo", "S", "Se", "Mo", "S", "Se", "Mo", "S", "Se", "Co", "Co", "Co", "Co", "Co", "Co", "Co", "Co", "Co", "Co", "Co", "Co", "Co", "Co", "Co", "Co", "Co", "Co", "Co", "Co", "Co", "Co", "Co", "Co", "Co", "Co", "Co", "Co", "Co", "Co", "Co", "Co", "Co", "Co", "Co", "Co", "Co", "Co", "Co", "Co", "Co", "Co"], "positions_A": [[2.534, 3.853, 20.852], [2.532, 5.718, 22.384], [2.575, 5.721, 19.155], [0.935, 6.674, 20.852], [0.92, 8.539, 22.368], [0.919, 8.539, 19.117], [5.764, 3.879, 20.852], [5.793, 5.74, 22.384], [5.77, 5.776, 19.155], [4.156, 6.671, 20.893], [4.144, 8.554, 22.384], [4.124, 8.515, 19.156], [-0.046, 0.011, 16.786], [2.325, 0.755, 16.786], [0.495, 2.437, 16.786], [-1.419, 4.003, 16.716], [4.638, 1.631, 16.717], [2.793, 3.176, 16.717], [0.925, 4.805, 16.692], [-0.462, 1.335, 14.805], [1.85, 2.136, 14.805], [0.0, 3.737, 14.805], [-1.85, 5.339, 14.805], [4.161, 2.936, 14.805], [2.312, 4.538, 14.805], [3.699, 0.534, 14.805], [0.0, 0.0, 12.727], [2.312, 0.801, 12.727], [0.462, 2.403, 12.727], [-1.387, 4.004, 12.727], [4.624, 1.602, 12.727], [2.774, 3.204, 12.727], [0.925, 4.805, 12.727], [-0.462, 1.335, 10.76], [1.85, 2.136, 10.76], [0.0, 3.737, 10.76], [-1.85, 5.339, 10.76], [4.161, 2.936, 10.76], [2.312, 4.538, 10.76], [3.699, 0.534, 10.76], [0.0, 0.0, 8.686], [2.312, 0.801, 8.686], [0.462, 2.403, 8.686], [-1.387, 4.004, 8.686], [4.624, 1.602, 8.686], [2.774, 3.204, 8.686], [0.925, 4.805, 8.686], [-0.462, 1.335, 6.754], [1.85, 2.136, 6.754], [0.0, 3.737, 6.754], [-1.85, 5.339, 6.754], [4.161, 2.936, 6.754], [2.312, 4.538, 6.754], [3.699, 0.534, 6.754]]}}], "notes_on_the_results": {"notes": ["the sheet is polar, so its ionisation energy and affinity are those of the side that faces the contact; on the free sheet's far side the vacuum level differs from that side's by +0.74 eV, in r²SCAN", "the sheet is chemically bound, by over 1 J/m², so mixed states may lie in its gap, and the barriers only say where the free sheet's edges would lie"]}, "run_times": ["starting structure from the learned potential PET-MAD, 2 runs (47 to 54 atoms): 42 to 67 s each on 16 vCPUs (AMD EPYC).", "r²SCAN+rVV10 relaxation in our DFT code (47 atoms): 2,384 s on 16 vCPUs (Intel Xeon).", "r²SCAN+rVV10 single point in our DFT code, 2 runs (47 to 54 atoms): 355 to 1,197 s each on 60 vCPUs (AMD EPYC).", "r²SCAN+rVV10 single points on the whole and its two parts in our DFT code (47 atoms): 495 s on 16 vCPUs (AMD EPYC).", "r²SCAN+rVV10 relaxation in our DFT code (54 atoms): 858 s on 60 vCPUs (AMD EPYC).", "r²SCAN+rVV10 single points on the whole and its two parts in our DFT code (54 atoms): 443 s on 60 vCPUs (AMD EPYC)."]}